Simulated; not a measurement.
{"formula": "MgScCrS4", "space_group": "Imma", "property": "altermagnetism and spin splitting", "method": {"name": "r²SCAN", "program": "dft", "known_error": "Its classing of a given order agreed with a second analysis for all 137 antiferromagnets in our tests, so it is as sure as the calculated order and structure."}, "notes": ["The remaining notes are on the crystal's structure and ground state.", "r²SCAN can choose the wrong magnetic order, or give one to a crystal that really has none."], "caution": "The crystal's structure or ground state is in some doubt; see the notes after the results.", "values": {"is_altermagnet": false, "largest_spin_moment_within_a_sphere_μB": 2.79, "best_other_order_less_best_altermagnet_meV_per_magnetic_atom": -26}, "structure": {"cell": {"a": 7.35, "b": 7.394, "c": 10.421}, "sites": [["Mg", "4e", 0, 0.25, 0.6237], ["Sc", "4a", 0, 0, 0], ["Cr", "4c", 0.25, 0.25, 0.25], ["S", "8h", 0, 0.0287, 0.247], ["S", "8i", 0.2386, 0.25, 0.0162]], "relaxed_in": "r²SCAN", "starting_structure": "a calculated one from the Materials Project"}, "ground_state": {"method": "r²SCAN", "program": "dft", "energy_above_hull_meV_per_atom": 27, "magnetic_order": "antiferromagnetic"}, "notes_on_the_results": {"notes": ["In the calculated order, spins are parallel out to 3.67 Å, and opposed in all of the Cr–Cr pairs at 6.39 Å and in none at 7.35 Å. The real crystal's pattern can be another.", "It isn't an altermagnet, since a translation takes one spin's atoms to the other's, which makes the two spins' bands the same at every k-point. Of the orders that were searched, the best altermagnet lies 26 meV per Cr higher. That compares the best order of each sort on the structure and k-points of the search's rougher runs, and so leaves out what each gains by relaxing.", "The remaining notes are on the crystal's structure and ground state.", "Without a U, the gap in r²SCAN of a compound with moments on an open d shell can be several times too narrow."]}}